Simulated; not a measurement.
{"formula": "In5Bi", "space_group": "R32", "property": "surface energy and work function", "of": {"face": "(0 1 -1 2)", "terminations": ["In, with In at 0.14 Å and In at 1.37 Å beneath it as cut", "InBi, with In at 1.41 Å beneath it as cut"]}, "method": {"name": "r²SCAN on a slab", "program": "dft", "known_error": "In our r²SCAN tests, work functions were 0.2 eV too low on average and up to 0.7 (37 faces of 16 crystals), and five elements' mean surface energies within 21% of measurement; compounds' are untested."}, "notes": ["The surface stress is rough: in our test on one face of a metal, it went from 0.8 to 1.9 N/m with the mesh and the thickness.", "The cut breaks 23.4 In–In (3.28 to 3.61 Å) and 13.0 In–Bi (3.36 to 3.47 Å) bonds per nm², for the two new faces together.", "The slab's two sides differ, so its energy and stress are their means, and any pair of numbers is in the order of the terminations.", "The slab is bare and stoichiometric. A learned potential (PET-OMat) chose its cut and starting positions, from which r²SCAN relaxed it, with its middle held. A reconstruction may have been missed, and no other thickness was tried.", "The values leave out spin–orbit coupling."], "caution": "Some of these results are doubtful; see the notes after them.", "structure": {"cell": {"a": 5.799, "c": 17.171}, "sites": [["In", "6c", 0, 0, 0.1794], ["In", "9d", 0.3261, 0, 0], ["Bi", "3b", 0, 0, 0.5]], "relaxed_in": "r²SCAN", "starting_structure": "a calculated one, made by putting other elements into a structure from the Materials Project or the Crystallography Open Database and relaxing it with the learned potential PET-OMat", "slab": {"atoms": 24, "thickness_A": 17.3, "surface_cell": {"a": 5.8, "b": 6.63, "gamma": 90.0}}}, "values": {"mean_surface_energy_J_per_m2": 0.29, "work_function_eV": [4.02, 4.06], "mean_tensile_surface_stress_averaged_over_directions_N_per_m": 0.4, "outer_atoms_move_out_from_slab_middle_A": [{"In": -0.27}, {"Bi": -0.36, "In": 0.01}]}, "ground_state": {"method": "r²SCAN", "program": "dft", "energy_above_hull_meV_per_atom": 82, "magnetic_order": "none"}, "notes_on_the_results": {"notes": ["Relaxing moves In atoms by up to 1.2 Å, so the values are of a face that has rearranged, and may no longer end as it was cut.", "The atoms of so soft a crystal can stay where the learned potential left them, with forces under the limit, so the outer atoms' moves are unsure.", "Another cut of this face, which the learned potential puts about as low or lower, wasn't calculated to the end or failed a check.", "The remaining notes are on the crystal's structure and ground state.", "Another structure of this formula, one from Alexandria in space group Cmmm, lies 10 meV per atom below the crystal."]}, "run_times": {"this_property": ["The learned potential PET-OMat, first guess at the structure, which DFT may not use (6 atoms): 13 s on 4 vCPUs (AMD EPYC).", "The learned potential PET-OMat, screening and relaxations of candidate slabs, 3 runs (at most 112 atoms): from 43 s (1 face) to 4.8 min (14 faces) on 16 vCPUs, summing to 6.3 min.", "r²SCAN relaxation in a fixed cell, 7 runs (cell with vacuum): from 82 s (18 atoms, 49 k-points, 4 steps) to 98 min (48 atoms, 24 k-points, 20 steps) on 16 vCPUs, summing to 3.0 h.", "r²SCAN single point, 11 runs: from 15 s (18 atoms, 100 k-points, cell with vacuum) to 7.6 min (36 atoms, 60 k-points, cell with vacuum) on 16 vCPUs, summing to 23 min.", "r²SCAN single point, 3 runs (6 atoms): from 43 s (1,200 k-points) to 2.6 min (1,260 k-points) on 4 vCPUs (AMD EPYC), summing to 4.8 min.", "r²SCAN relaxation in a fixed cell, unconverged (36 atoms, 28 k-points, cell with vacuum, 50 steps): 77 min on 16 vCPUs (AMD EPYC).", "Together these used 77 vCPU-hours.", "These runs were for 7 cuts of its faces together."]}}